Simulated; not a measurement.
{"fragment": "Ru(Me-amd)(CO)", "formula": "RuC5H9N2O", "covered_by": "O*, 10 in the cell, or 9.8 a nm²", "abbreviations": {"Me-amd": "N,N'-dimethylacetamidinate, C4H9N2"}, "face": "Ru(0001)", "about": "Part of a network of reactions for the thermal atomic layer deposition of Ru on itself. The slab was cut from the crystal at rev-vdW-DF2's lattice (a = 2.711, c = 4.276 Å), and is 6.4 Å thick, with its lowest 50% of atoms held. In rev-vdW-DF2's tests of this slab with Cl, CO and an adatom, a finer k-mesh than the energies' moved an energy of adsorption by up to 0.01 eV (0.5%), a wider cell (where the site was the same) by 0.01 eV (0.6%), and more held layers by 0.07 eV (3.3%), where the percentages are of those energies' mean size.", "method": "Plane-wave PAW DFT in our DFT code. rev-vdW-DF2 made the structures and vibrations, from starts that learned potentials proposed, and r²SCAN+rVV10, optB88-vdW and RPBE are single points on those structures. optB88-vdW is close kin to rev-vdW-DF2, so their agreement shows little. RPBE has no dispersion, so it binds large fragments too weakly, to the slab and to each other. A star marks what is adsorbed. Energies are electronic, with no zero-point energy unless they say so. PET-MAD ran with D3 dispersion. The slab is Ru64, with its lowest 32 atoms held, in a cell of 1.02 nm² by 25 Å, with a dipole correction. Its k-mesh is 2×2 shifted for structures and 3×3 shifted for energies, which are extrapolated from a Gaussian smearing of 0.2 eV. Each energy had a search for lower electronic states. rev-vdW-DF2's also tested for a magnet, and the other methods have spin only where it found one. In a bond or a structure the slab's atoms are marked (s) and the layer's (l), and z is from the slab's highest atom under the layer alone. Atoms count as bonded within 1.22 times the sum of their covalent radii plus 0.1 Å, and hollows of different stacking aren't told apart. Wavenumbers are with the slab held still, so by the reduced mass the stretch of a bond to one of its atoms is too low, by up to about half where that atom is much the lighter. The layer is held still too, so the stretch of a heavy atom's bond to one of its light atoms can be several times too low. The layer's copies are spectators, and whatever the equation names is added to them. Every structure has that same count, which stay whole on the slab but are arranged anew, and its energy is taken against the layer alone, as its own search arranged it, which needn't be the lowest way. What is added can squeeze the spectators into the rest of a small cell, which can cost more than on a wide face at this coverage. Only a metal atom that is added, bare or in a complex, may bond to spectators, and not if one of its ligands is their like. Any other bond to one counts as another species, and so as another step. Whether such a layer would form, or last at a process's temperature, isn't tested here.", "the_layer_alone_in_rev-vdW-DF2": {"copies_by_their_bonds": {"O to 3 Ru": 10}}, "known_errors": ["Against 9 binding energies of H, O and small molecules on Ru, Rh and Ir, derived from measurements, the mean absolute error was 0.33 eV (29% of the mean size) in rev-vdW-DF2, 0.49 (43%) in r²SCAN+rVV10, 0.33 (29%) in optB88-vdW and 0.29 (25%) in RPBE. In rev-vdW-DF2, all of them were too strong. RPBE's error is mostly that of NH₃ and two alkanes, which it binds too weakly or not at all. In rev-vdW-DF2, 7 differences between them of over 0.2 eV (0.61 on average) were 25% off, and 100% had the right sign. So rev-vdW-DF2 missed our pass mark (0.2 eV and 25%, with differences under 50% off and 85% right in sign). Trends between faces are barely tested. No measured case had a halogen, a precursor or a large ligand, or was on Mo or a compound.", "In all 26 whole reactions that were checked against tabulated enthalpies (of metal halides, carbonyls and RuO₄), all four methods put the way from the gaseous precursor to the film too far uphill, by a mean 1.6 to 1.9 eV a molecule (47% to 57% of the mean size). Their spread doesn't show this error, and how it's shared among the steps is unknown.", "That check is of clean faces. Among spectators only two values were checked, water's binding among O on Ru and CO's barrier to burning among O on Rh (with 0.44 of a layer, against the measured 0.5), and the mean absolute error was 0.18 eV (20% of the mean size) in rev-vdW-DF2, 0.33 (37%) in r²SCAN+rVV10, 0.18 (21%) in optB88-vdW and 0.27 (30%) in RPBE. These are too few for a pass.", "A lower arrangement may exist. A fragment that is no step's reactant has seldom had such a start.", "Of 161 random states and tops on covered faces, a search twice as long from another seed found one lower by over 0.1 eV for 29 (18%), by 1.12 eV at most, and only a higher one for 25. It found one for 1 of the 2 that had none.", "In 14 random cases with no spin in the narrower cells, VASP's r²SCAN+rVV10 gave the saddles' heights over their two ends within 0.008 eV of this program's on average (1.0% of their mean size), and 0.04 eV at worst."], "search": "The learned potential PET-MAD relaxed 56 starts, and then 32 changes to the lowest. Another learned potential relaxed the lowest again. DFT relaxed 5 of the proposed structures.", "reaction": "Ru(solid) + 5 CH4(g) + 2 NH3(g) + H2O(g) → Ru(Me-amd)(CO)* + 9.5 H2(g)", "its_energy_eV": {"covered": {"rev-vdW-DF2": 6.03, "r²SCAN+rVV10": 6.59, "optB88-vdW": 5.61, "RPBE": 8.26, "range": "2.65 eV, 40% of their mean size (0.98 eV without RPBE)", "signs": "agree"}, "clean": {"rev-vdW-DF2": 4.54, "r²SCAN+rVV10": 5.08, "optB88-vdW": 4.29, "RPBE": 7.18}}, "rise_from_the_clean_face_eV": {"rev-vdW-DF2": 1.49, "r²SCAN+rVV10": 1.51, "optB88-vdW": 1.32, "RPBE": 1.07, "range": "0.44 eV, 33% of their mean size (0.19 eV without RPBE)", "signs": "agree"}, "in_rev-vdW-DF2": {"bonded": "Ru to 2 Ru; Ru to a spectator's O (×2)", "bonded_on_the_clean_face": "Ru to 3 Ru; N to 1 Ru (×2); C to 1 Ru", "bonds_to_the_slab_Å": {"Ru1–Ru(s)": [2.69, 2.79]}, "own_bonds_Å": {"Ru1–N6": 2.05, "C2–N6": 1.45, "Ru1–C7": 2.49, "N6–C7": 1.32, "C7–C8": 1.49, "Ru1–N12": 2.05, "C7–N12": 1.35, "N12–C13": 1.45, "Ru1–C17": 1.83, "C17–O18": 1.16}, "bader_charge_e": 0.81, "bader_charges_e": {"Ru1": 1.01, "C2": 0.35, "N6": -1.12, "C7": 1.02, "C8": 0.02, "N12": -1.03, "C13": 0.34, "C17": 0.96, "O18": -1.09}, "work_function_eV": {"the_layer_alone": 6.38, "with_it": 4.65}, "wavenumbers_cm-1": "34 48 56 74 80 94 103 116 119 142 155 164 198 235 269 272 317 401 481 510 535 550 563 594 789 925 1007 1044 1070 1083 1117 1136 1191 1345 1370 1392 1412 1415 1422 1428 1439 1450 1464 1550 1974 2901 2922 2944 2964 2983 3013 3023 3038 3054", "to_the_nearest_spectators_Å": ["Ru1–O(l) 2.12", "Ru1–O(l) 2.23", "H3–O(l) 2.19"], "structure_Å": "Ru1 0.00 0.00 2.23; C2 -2.32 1.71 3.83; H3 -3.29 1.54 3.34; H4 -1.89 2.62 3.42; H5 -2.47 1.84 4.91; N6 -1.41 0.61 3.60; C7 -1.39 -0.55 4.23; C8 -2.45 -1.09 5.13; H9 -2.01 -1.68 5.95; H10 -3.11 -1.76 4.55; H11 -3.06 -0.29 5.54; N12 -0.28 -1.23 3.85; C13 -0.20 -2.68 3.85; H14 0.82 -2.98 3.54; H15 -0.38 -3.07 4.86; H16 -0.92 -3.15 3.16; C17 1.30 1.01 3.04; O18 2.10 1.61 3.62; Ru(s) -1.47 0.07 -0.14; Ru(s) 1.25 0.09 -0.16; O(l) 1.15 -1.42 1.17; O(l) -1.41 -1.40 1.22; O(l) -4.19 1.60 1.34"}, "notes": ["Ru(Me-amd)(CO)* is bound differently on the clean face (Ru to 3 Ru; N to 1 Ru (×2); C to 1 Ru), so the two faces' values are of unlike states."], "run_times": ["a search for a fragment's layers with the learned potential PET-MAD (82 atoms): 707 s on 16 vCPUs (AMD EPYC).", "anneals by molecular dynamics, and relaxations with a learned potential, and not DFT (74 atoms): 107 s on one shared H100.", "relaxations with a learned potential, and not DFT, 2 runs (74 to 92 atoms): 1 to 2 s each on one shared H100.", "rev-vdW-DF2 relaxation of a slab in our DFT code, 9 runs (74 to 92 atoms): 36 to 677 s each on 16 vCPUs (AMD EPYC, Intel Xeon).", "rev-vdW-DF2 single point on a slab in our DFT code, with a search for lower electronic states, 5 runs (74 to 92 atoms): 19 to 327 s each on 16 vCPUs (AMD EPYC).", "a search for a fragment's poses with the learned potential PET-MAD (82 atoms): 706 s on 16 vCPUs (AMD EPYC).", "a search for a fragment's poses among spectators with the learned potential PET-MAD (92 atoms): 374 s on 16 vCPUs (AMD EPYC).", "r²SCAN+rVV10 single point on a slab in our DFT code, with a search for lower electronic states, 2 runs (74 to 92 atoms): 116 to 788 s each on 16 vCPUs (AMD EPYC, Intel Xeon).", "optB88-vdW single point on a slab in our DFT code, with a search for lower electronic states, 2 runs (74 to 92 atoms): 38 to 74 s each on 16 vCPUs (AMD EPYC).", "RPBE single point on a slab in our DFT code, with a search for lower electronic states, 2 runs (74 to 92 atoms): 33 to 309 s each on 16 vCPUs (AMD EPYC, Intel Xeon).", "rev-vdW-DF2 force constants of an adsorbate by finite differences in our DFT code, 3 runs (92 atoms): 710 to 878 s each on 16 vCPUs (AMD EPYC, Intel Xeon)."]}